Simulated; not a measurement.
{"formula": "MnAl2I6Br2", "space_group": "C2/m", "property": "electric field gradients and quadrupole couplings", "method": {"name": "r²SCAN+U+rVV10 (U = 1.7 eV on Mn)", "program": "dft", "known_error": "In our tests on 74 crystals, none a known magnet or with a U, 83 quadrupole couplings lay typically 10% from the measured ones, but small ones can be far off, and in four salts with nearly degenerate d orbitals Fe's Mössbauer splittings were mostly 1.6 to 3 times too large."}, "notes": ["The gradients are for atoms at rest. Vzz is the tensor's principal value of largest size. A coupling is the size of eQVzz/h, for the isotope's tabulated quadrupole moment Q (Stone, IAEA, INDC(NDS)-0833, 2021). A site's number counts its element's sites in the structure's order.", "Spin–orbit coupling is left out, which can move the gradients at and beside I. In our tests it moved some heavy elements' by next to nothing, and Bi's in Bi₂Se₃ by over half.", "The gradients are those of the magnetic state, whose order, uneven filling of the orbitals or slight distortion can give a site a gradient or an asymmetry that the structure's symmetry forbids. Where it makes a site's atoms differ, the largest is given. An NQR line leaves out the hyperfine field of that order, which would split it.", "The remaining notes are on the crystal's structure and ground state.", "In our tests on five chlorides and bromides, the gap in r²SCAN with a U was up to 1.5 eV too narrow.", "r²SCAN+U+rVV10 can choose the wrong magnetic order, or give one to a crystal that really has none."], "caution": "Some of these results are doubtful; see the notes after them.", "structure": {"cell": {"a": 12.924, "b": 9.865, "c": 6.843, "beta": 99.04}, "sites": [["Mn", "2a", 0, 0, 0], ["Al", "4i", 0.1983, 0, 0.6706], ["I", "4i", 0.1944, 0, 0.2956], ["I", "8j", 0.0975, 0.2031, 0.7827], ["Br", "4i", 0.3708, 0, 0.8047]], "relaxed_in": "r²SCAN+U+rVV10 (U = 1.7 eV on Mn)", "starting_structure": "a calculated one from the Open Quantum Materials Database"}, "values": {"sites": {"Mn": {"Vzz_1e21_V_per_m2": 1.71, "asymmetry": 0.01, "isotope": "55Mn", "quadrupole_coupling_size_MHz": 13.7, "highest_NQR_line_MHz": 4.1}, "Al": {"Vzz_1e21_V_per_m2": -1.37, "asymmetry": 0.26, "isotope": "27Al", "quadrupole_coupling_size_MHz": 4.85, "highest_NQR_line_MHz": 1.44}, "I1": {"Vzz_1e21_V_per_m2": 44.1, "asymmetry": 0.42, "isotope": "127I", "quadrupole_coupling_size_MHz": 734, "highest_NQR_line_MHz": 213}, "I2": {"Vzz_1e21_V_per_m2": -36.2, "asymmetry": 0.99, "isotope": "127I", "quadrupole_coupling_size_MHz": 603, "highest_NQR_line_MHz": 160}, "Br": {"Vzz_1e21_V_per_m2": 30.7, "asymmetry": 0.04, "Vzz_axis": "towards a neighbouring Al", "isotope": "79Br", "quadrupole_coupling_size_MHz": 229, "highest_NQR_line_MHz": 114}}}, "ground_state": {"method": "r²SCAN+U+rVV10", "program": "dft", "energy_above_hull_meV_per_atom": 16, "magnetic_order": "antiferromagnetic"}, "notes_on_the_results": {"notes": ["By Löwdin's projections, Br's p orbital along the axis of Vzz holds 1.62 electrons, and the two across it 1.90 each on average. These counts move charge from anions to cations, so they compare only between sites with like neighbours, and to about 0.03 electron. In our tests such counts followed large changes of a gradient, but not always those of about 10%.", "Where the asymmetry is near 1, Vzz's sign and axis say little."]}, "run_times": {"this_property": ["r²SCAN+U+rVV10 single point with electric field gradients (22 atoms, 48 k-points, spin-polarised): 2.2 min on 16 vCPUs (Intel Xeon).", "r²SCAN+U+rVV10 single point (22 atoms, 48 k-points, spin-polarised): 2.0 min on 16 vCPUs (Intel Xeon).", "Together these used 68 vCPU-minutes."]}}